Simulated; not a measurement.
{"series": "Responses to fields and strains: GaN with 12 Mg on cation sites and 6 X on cation sites, in a cell of 48 formula units, stress-free", "what_changes": "the element X", "about": "These values are gathered from the members' own records, and the series may have further members that aren't given here. A pair of members is compared in the methods that have both. The methods disagree on it if two put it in opposite orders, each by more than any stated margin, and it's otherwise too close to tell if one is within that margin. Signs are counted likewise. A percentage is null where the mean size is within the margin. Agreement between methods doesn't show that they're right.", "quantities": [{"quantity": "the wurtzite phase's static permittivity along c", "methods_and_checks": ["DFT, for one domain at 0 K, from structures that the learned potential PET-MAD proposed. Each functional has its own relaxations. Against measurements, the static permittivity of stress-free cells in r²SCAN+rVV10 had errors of +0 to +1% (2 values) in GaN."], "members": [{"member": "Nb", "r²SCAN+rVV10": 12.78, "r²SCAN": 12.89, "PBEsol": 13.76, "LDA": 13.31, "HSE06": 12.61}, {"member": "Ta", "r²SCAN+rVV10": 11.93, "r²SCAN": 12.03, "PBEsol": 12.83, "LDA": 12.41, "HSE06": 11.79}], "agreement": {"margin": 0.05, "all methods": {"on_each_member's_sign": {"agree": 2, "disagree": 0}, "on_each_pair's_order": {"agree": 1, "disagree": 0}}, "r²SCAN against r²SCAN+rVV10": {"on_each_member's_sign": {"agree": 2, "disagree": 0}, "on_each_pair's_order": {"agree": 1, "disagree": 0}, "mean_difference": 0.105, "mean_absolute_difference_as_percent_of_the_mean_size": 0.8, "mean_absolute_difference_in_changes_between_members_as_percent_of_their_mean_size": 1.2}, "PBEsol against r²SCAN+rVV10": {"on_each_member's_sign": {"agree": 2, "disagree": 0}, "on_each_pair's_order": {"agree": 1, "disagree": 0}, "mean_difference": 0.94, "mean_absolute_difference_as_percent_of_the_mean_size": 7.6, "mean_absolute_difference_in_changes_between_members_as_percent_of_their_mean_size": 9.4}, "LDA against r²SCAN+rVV10": {"on_each_member's_sign": {"agree": 2, "disagree": 0}, "on_each_pair's_order": {"agree": 1, "disagree": 0}, "mean_difference": 0.505, "mean_absolute_difference_as_percent_of_the_mean_size": 4.1, "mean_absolute_difference_in_changes_between_members_as_percent_of_their_mean_size": 5.9}, "HSE06 against r²SCAN+rVV10": {"on_each_member's_sign": {"agree": 2, "disagree": 0}, "on_each_pair's_order": {"agree": 1, "disagree": 0}, "mean_difference": -0.155, "mean_absolute_difference_as_percent_of_the_mean_size": 1.3, "mean_absolute_difference_in_changes_between_members_as_percent_of_their_mean_size": 3.5}}}, {"quantity": "the wurtzite phase's e33, in C/m²", "methods_and_checks": ["DFT, for one domain at 0 K, from structures that the learned potential PET-MAD proposed. Each functional has its own relaxations. This quantity wasn't checked against measurements in GaN."], "members": [{"member": "Nb", "r²SCAN+rVV10": 1.28, "r²SCAN": 1.18, "PBEsol": 1.27, "LDA": 1.4, "HSE06": 1.17}, {"member": "Ta", "r²SCAN+rVV10": 1.26, "r²SCAN": 1.16, "PBEsol": 1.24, "LDA": 1.36, "HSE06": 1.17}], "agreement": {"margin": 0.015, "all methods": {"on_each_member's_sign": {"agree": 2, "disagree": 0}, "on_each_pair's_order": {"agree": 0, "disagree": 0, "too_close_to_tell": 1}}, "r²SCAN against r²SCAN+rVV10": {"on_each_member's_sign": {"agree": 2, "disagree": 0}, "on_each_pair's_order": {"agree": 1, "disagree": 0}, "mean_difference": -0.1, "mean_absolute_difference_as_percent_of_the_mean_size": 7.9, "mean_absolute_difference_in_changes_between_members_as_percent_of_their_mean_size": 0.0}, "PBEsol against r²SCAN+rVV10": {"on_each_member's_sign": {"agree": 2, "disagree": 0}, "on_each_pair's_order": {"agree": 1, "disagree": 0}, "mean_difference": -0.015, "mean_absolute_difference_as_percent_of_the_mean_size": 1.2, "mean_absolute_difference_in_changes_between_members_as_percent_of_their_mean_size": 50.0}, "LDA against r²SCAN+rVV10": {"on_each_member's_sign": {"agree": 2, "disagree": 0}, "on_each_pair's_order": {"agree": 1, "disagree": 0}, "mean_difference": 0.11, "mean_absolute_difference_as_percent_of_the_mean_size": 8.7, "mean_absolute_difference_in_changes_between_members_as_percent_of_their_mean_size": 100.0}, "HSE06 against r²SCAN+rVV10": {"on_each_member's_sign": {"agree": 2, "disagree": 0}, "on_each_pair's_order": {"agree": 0, "disagree": 0, "too_close_to_tell": 1}, "mean_difference": -0.1, "mean_absolute_difference_as_percent_of_the_mean_size": 7.9, "mean_absolute_difference_in_changes_between_members_as_percent_of_their_mean_size": 100.0}}}, {"quantity": "the wurtzite phase's d33 with its plane clamped, in pm/V", "methods_and_checks": ["DFT, for one domain at 0 K, from structures that the learned potential PET-MAD proposed. Each functional has its own relaxations. This quantity wasn't checked against measurements in GaN."], "members": [{"member": "Nb", "r²SCAN+rVV10": 4.95, "r²SCAN": 4.58, "PBEsol": 5.25, "LDA": 5.47, "HSE06": 4.53}, {"member": "Ta", "r²SCAN+rVV10": 4.8, "r²SCAN": 4.45, "PBEsol": 5.08, "LDA": 5.22, "HSE06": 4.52}], "agreement": {"margin": 0.05, "all methods": {"on_each_member's_sign": {"agree": 2, "disagree": 0}, "on_each_pair's_order": {"agree": 0, "disagree": 0, "too_close_to_tell": 1}}, "r²SCAN against r²SCAN+rVV10": {"on_each_member's_sign": {"agree": 2, "disagree": 0}, "on_each_pair's_order": {"agree": 1, "disagree": 0}, "mean_difference": -0.36, "mean_absolute_difference_as_percent_of_the_mean_size": 7.4, "mean_absolute_difference_in_changes_between_members_as_percent_of_their_mean_size": 13.3}, "PBEsol against r²SCAN+rVV10": {"on_each_member's_sign": {"agree": 2, "disagree": 0}, "on_each_pair's_order": {"agree": 1, "disagree": 0}, "mean_difference": 0.29, "mean_absolute_difference_as_percent_of_the_mean_size": 5.9, "mean_absolute_difference_in_changes_between_members_as_percent_of_their_mean_size": 13.3}, "LDA against r²SCAN+rVV10": {"on_each_member's_sign": {"agree": 2, "disagree": 0}, "on_each_pair's_order": {"agree": 1, "disagree": 0}, "mean_difference": 0.47, "mean_absolute_difference_as_percent_of_the_mean_size": 9.6, "mean_absolute_difference_in_changes_between_members_as_percent_of_their_mean_size": 66.7}, "HSE06 against r²SCAN+rVV10": {"on_each_member's_sign": {"agree": 2, "disagree": 0}, "on_each_pair's_order": {"agree": 0, "disagree": 0, "too_close_to_tell": 1}, "mean_difference": -0.35, "mean_absolute_difference_as_percent_of_the_mean_size": 7.2, "mean_absolute_difference_in_changes_between_members_as_percent_of_their_mean_size": 93.3}}}, {"quantity": "the wurtzite phase's thickness coupling kt², in %", "methods_and_checks": ["DFT, for one domain at 0 K, from structures that the learned potential PET-MAD proposed. Each functional has its own relaxations. This quantity wasn't checked against measurements in GaN."], "members": [{"member": "Nb", "r²SCAN+rVV10": 5.3, "r²SCAN": 4.5, "PBEsol": 5.2, "LDA": 6.1, "HSE06": 4.6}, {"member": "Ta", "r²SCAN+rVV10": 5.4, "r²SCAN": 4.6, "PBEsol": 5.3, "LDA": 6.1, "HSE06": 4.8}], "agreement": {"margin": 0.15, "all methods": {"on_each_member's_sign": {"agree": 2, "disagree": 0}, "on_each_pair's_order": {"agree": 0, "disagree": 0, "too_close_to_tell": 1}}, "r²SCAN against r²SCAN+rVV10": {"on_each_member's_sign": {"agree": 2, "disagree": 0}, "on_each_pair's_order": {"agree": 0, "disagree": 0, "too_close_to_tell": 1}, "mean_difference": -0.8, "mean_absolute_difference_as_percent_of_the_mean_size": 15.0, "mean_absolute_difference_in_changes_between_members_as_percent_of_their_mean_size": null}, "PBEsol against r²SCAN+rVV10": {"on_each_member's_sign": {"agree": 2, "disagree": 0}, "on_each_pair's_order": {"agree": 0, "disagree": 0, "too_close_to_tell": 1}, "mean_difference": -0.1, "mean_absolute_difference_as_percent_of_the_mean_size": 1.9, "mean_absolute_difference_in_changes_between_members_as_percent_of_their_mean_size": null}, "LDA against r²SCAN+rVV10": {"on_each_member's_sign": {"agree": 2, "disagree": 0}, "on_each_pair's_order": {"agree": 0, "disagree": 0, "too_close_to_tell": 1}, "mean_difference": 0.75, "mean_absolute_difference_as_percent_of_the_mean_size": 14.0, "mean_absolute_difference_in_changes_between_members_as_percent_of_their_mean_size": null}, "HSE06 against r²SCAN+rVV10": {"on_each_member's_sign": {"agree": 2, "disagree": 0}, "on_each_pair's_order": {"agree": 0, "disagree": 0, "too_close_to_tell": 1}, "mean_difference": -0.65, "mean_absolute_difference_as_percent_of_the_mean_size": 12.1, "mean_absolute_difference_in_changes_between_members_as_percent_of_their_mean_size": null}}}, {"quantity": "the wurtzite phase's C33, in GPa", "methods_and_checks": ["DFT, for one domain at 0 K, from structures that the learned potential PET-MAD proposed. Each functional has its own relaxations. Against measurements, the stiffness of stress-free cells in r²SCAN+rVV10 had errors of −2 to +5% (5 values) in GaN."], "members": [{"member": "Nb", "r²SCAN+rVV10": 260.0, "r²SCAN": 258.0, "PBEsol": 243.0, "LDA": 257.0, "HSE06": 259.0}, {"member": "Ta", "r²SCAN+rVV10": 262.0, "r²SCAN": 260.0, "PBEsol": 245.0, "LDA": 260.0, "HSE06": 260.0}], "agreement": {"margin": 1.5, "all methods": {"on_each_member's_sign": {"agree": 2, "disagree": 0}, "on_each_pair's_order": {"agree": 0, "disagree": 0, "too_close_to_tell": 1}}, "r²SCAN against r²SCAN+rVV10": {"on_each_member's_sign": {"agree": 2, "disagree": 0}, "on_each_pair's_order": {"agree": 1, "disagree": 0}, "mean_difference": -2.0, "mean_absolute_difference_as_percent_of_the_mean_size": 0.8, "mean_absolute_difference_in_changes_between_members_as_percent_of_their_mean_size": 0.0}, "PBEsol against r²SCAN+rVV10": {"on_each_member's_sign": {"agree": 2, "disagree": 0}, "on_each_pair's_order": {"agree": 1, "disagree": 0}, "mean_difference": -17.0, "mean_absolute_difference_as_percent_of_the_mean_size": 6.5, "mean_absolute_difference_in_changes_between_members_as_percent_of_their_mean_size": 0.0}, "LDA against r²SCAN+rVV10": {"on_each_member's_sign": {"agree": 2, "disagree": 0}, "on_each_pair's_order": {"agree": 1, "disagree": 0}, "mean_difference": -2.5, "mean_absolute_difference_as_percent_of_the_mean_size": 1.0, "mean_absolute_difference_in_changes_between_members_as_percent_of_their_mean_size": 50.0}, "HSE06 against r²SCAN+rVV10": {"on_each_member's_sign": {"agree": 2, "disagree": 0}, "on_each_pair's_order": {"agree": 0, "disagree": 0, "too_close_to_tell": 1}, "mean_difference": -1.5, "mean_absolute_difference_as_percent_of_the_mean_size": 0.6, "mean_absolute_difference_in_changes_between_members_as_percent_of_their_mean_size": 50.0}}}]}